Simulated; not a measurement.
{"formula": "YRhGaAl4", "space_group": "P4/mmm", "property": "relaxed structure and formation energy", "method": {"name": "r²SCAN", "program": "dft", "known_error": "On alloys and other crystals with few anions or none in our tests, it missed measured formation enthalpies by 0.05 eV per atom and volumes by 1.5% on average. Its competing phases and elements may have used any of our builds. Put on one zero, their energies agreed within 0.13 meV per atom in nine of ten, but about one magnetic run in fifty ended in another state."}, "notes": ["A learned potential took the relaxation's first steps, and DFT finished it. No distortion of lower symmetry was looked for, except any that an order of spins or orbitals brings, so the crystal may be unstable against one.", "The hull is built from a list of measured and predicted phases of these elements, in the same method. Most of those were relaxed by a learned potential and then loosely by DFT, which in a few left the potential's cell as it was.", "In our tests the cohesive energies of 22 transition metals missed by 0.4 eV per atom on average, and a compound carries its elements' errors in proportion.", "The states at the Fermi level are averaged over about 0.1 eV.", "The formation energy is relative to hcp Y (ferromagnetic in r²SCAN, unlike the real metal; the moments lower that metal by about 40 meV per Y atom), fcc Rh, α-Ga and fcc Al.", "Our list of phases has no other structure of this formula, so none was compared."], "values": {"formation_energy_eV_per_atom": -0.679, "energy_above_hull_meV_per_atom": 43, "cohesive_energy_eV_per_atom": 4.5, "band_gap_eV": 0.0, "states_at_fermi_level_per_eV_per_atom": 0.25, "unenhanced_sommerfeld_coefficient_mJ_per_K2_per_mol_of_atoms": 0.58, "density_g_per_cm3": 4.9, "volume_Å3_per_atom": 17.88, "magnetic_order": "none", "dimensions_of_bonding": 3, "is_polar": false, "nearest_neighbours_Å": {"Rh–Al": 2.51, "Ga–Al": 3.0, "Y–Al": 3.0}, "neighbours": {"Y": "8 Al at 3.00 Å and 4 Ga at 3.01 Å", "Rh": "8 Al at 2.51 Å [cube]", "Ga": "8 Al at 3.00 Å and 4 Y at 3.01 Å [cuboctahedron]", "Al": "2 Rh at 2.51 Å, 5 Al (1 at 2.67 and 4 at 3.01 Å), 2 Y at 3.00 Å and 2 Ga at 3.00 Å"}, "shortest_distances_of_other_pairs_Å": {"Y–Rh": 3.45}, "lowest_mixture_of_other_formulas": [{"formula": "YRh2Al10", "space_group": "Cmcm", "share_of_atoms": 0.492, "formation_energy_eV_per_atom": -0.609, "structure_is_from": "Alexandria"}, {"formula": "Y2Rh3Al9", "space_group": "Cmcm", "share_of_atoms": 0.235, "formation_energy_eV_per_atom": -0.894, "structure_is_from": "the Materials Project"}, {"formula": "YGa2", "space_group": "P6/mmm", "share_of_atoms": 0.214, "formation_energy_eV_per_atom": -0.773, "structure_is_from": "the Materials Project"}, {"formula": "Rh2Al5", "space_group": "P6_3/mmc", "share_of_atoms": 0.059, "formation_energy_eV_per_atom": -0.797, "structure_is_from": "the Materials Project"}], "energy_above_that_mixture_meV_per_atom": 43}, "structure": {"cell": {"a": 4.257, "c": 6.908}, "sites": [["Y", "1a", 0, 0, 0], ["Rh", "1b", 0, 0, 0.5], ["Ga", "1c", 0.5, 0.5, 0], ["Al", "4i", 0, 0.5, 0.3064]], "relaxed_in": "r²SCAN", "before_relaxation": {"source": "a calculated one from the Open Quantum Materials Database", "space_group": "P4/mmm", "cell": {"a": 4.277, "c": 6.944}, "sites": [["Y", "1a", 0, 0, 0], ["Rh", "1b", 0, 0, 0.5], ["Ga", "1c", 0.5, 0.5, 0], ["Al", "4i", 0, 0.5, 0.3048]]}}, "notes_on_the_results": {"notes": ["No moments survive from a start with parallel spins."]}, "run_times": {"relaxation_and_ground_state": ["The learned potential PET-MAD, first guess at the structure, which DFT may not use (7 atoms): 13 s on 4 vCPUs (AMD EPYC).", "r²SCAN single point, 4 runs (7 atoms): from 5 s (256 k-points, light settings) to 9 s (256 k-points, spin-polarised, light settings) on 4 vCPUs (AMD EPYC), summing to 30 s.", "r²SCAN relaxation (7 atoms, 294 k-points, 5 steps): 12 s on 4 vCPUs (AMD EPYC).", "r²SCAN single point with band energies (7 atoms, 384 k-points, bands at 179 k-points): 12 s on 4 vCPUs (AMD EPYC).", "Together these used 4.5 vCPU-minutes."]}}